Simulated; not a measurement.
{"formula": "Ti3CO2", "space_group": "Fddd", "property": "plasma frequency and Fermi velocity", "method": {"name": "r²SCAN", "program": "The DFT code and BoltzTraP2 26.3.1", "known_error": "In our tests on 28 metals, its plasma frequencies missed the measured ones by 13% in the median and were mostly too high, most of all in the magnets Fe and FeSn, at 1.7 and 2.6 times the measured."}, "notes": ["BoltzTraP2 interpolated the bands from 1031 irreducible k-points. The sums over the Fermi surface are at 300 K, without spin–orbit coupling. The plasma frequency is Drude's, unscreened. All electrons are taken to have one mean free path λ, which isn't calculated. Correlations that make electrons heavier are left out."], "values": {"plasma_frequency_eV": 3.06, "rms_fermi_velocity_1e5_m_per_s": 3.05, "resistivity_times_mean_free_path_1e-16_ohm_m2": 17.2, "lowest_plasma_frequency_eV": 2.41, "highest_plasma_frequency_eV": 3.76, "resistivity_times_mean_free_path_along_best_axis_1e-16_ohm_m2": 11.8, "resistivity_times_mean_free_path_along_worst_axis_1e-16_ohm_m2": 25.4}, "structure": {"origin_choice": 2, "cell": {"a": 6.103, "b": 8.594, "c": 18.168}, "sites": [["Ti", "16e", 0.3524, 0.125, 0.125], ["Ti", "32h", 0.114, 0.3645, 0.2117], ["C", "16g", 0.125, 0.125, 0.0414], ["O", "16g", 0.125, 0.125, 0.376], ["O", "16g", 0.125, 0.125, 0.5431]], "relaxed_in": "r²SCAN", "starting_structure": "a calculated one from the Alexandria database"}, "ground_state": {"method": "r²SCAN", "program": "dft", "energy_above_hull_meV_per_atom": 51, "magnetic_order": "none"}, "notes_on_the_results": {"notes": ["The plasma frequency is 3.76 eV along b, 2.86 along c and 2.41 along a, with a root mean square of 3.06. On their own k-mesh, these sums have 0.38 states per eV and atom at the Fermi level.", "The resistivity times λ is 11.8 × 10⁻¹⁶ Ω m² along b, 19.6 along c and 25.4 along a, with a harmonic mean of 17.2."]}, "run_times": {"this_property": ["r²SCAN single point with band energies, 7 runs (24 atoms, 189 k-points): from 15 s (bands at 65 k-points) to 82 s (bands at 1,031 k-points) on 16 vCPUs (AMD EPYC), summing to 4.0 min.", "BoltzTraP2, band interpolation and Boltzmann transport, 4 runs (24 atoms, 8 bands): from 4 s (154 irreducible k-points) to 7 s (1,031 irreducible k-points) on 4 vCPUs, summing to 22 s.", "Together these used 65 vCPU-minutes."]}}